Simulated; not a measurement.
{"material": "amorphous SiO₂/largely crystalline HfO₂ with an oxide layer of 75% P and 25% La", "family": "dipole layers between amorphous silica and largely crystalline hafnia", "design": {"dopant": "La", "codopant": "P", "share": 75}, "added_cations_1e14_per_cm2": {"La": 1.81, "P": 5.44}, "method": "Learned potentials made this structure. NEP89 quenched the two films, and PET-MAD relaxed them, and then, with every mass set to 25 u, melted the middle of the stack at 5000 K, held it at 3200 K for 4.5 ps, cooled it to 1400 K in 9 ps and then to 100 K, and relaxed it. r²SCAN at 500 eV (PAW, Γ point, dipole correction) then relaxed it for up to 12 steps, towards 0.12 eV/Å. Atoms tagged 0 stayed where the potentials put them, and those tagged 2 moved as one body. The undoped stacks' and crystalline oxides' values were calculated beforehand in the DFT code, with the same PAW files. A threshold shift is the vacuum step of a blank, which is the same stack with a layer of HfO₂, less this stack's. In trials with P alone, no chain of bonds joined the silica to the hafnia in 3 of 16 cells. The shift of such a cell is that of two separate faces with the oxide between them, and not of a bonded gate stack.", "check_against_measurements": "This method missed its check: for six elements, differences between mean shifts were 0.32 V off, where 0.25 was allowed and predicting no change gives 0.44. That supports a large change's direction, and not its size. The other quantities are unchecked. No measured shift was compared for P.", "limits": "There is no silicon channel, gate metal or fixed charge, and the layer was put at the interface by hand. The potentials have no explicit long-range electrostatics. PET-MAD's energies favour large dipoles more than r²SCAN's do, so it probably exaggerates differences between layers. The slab's free faces can set its gap. The melt's height is fixed by an assumed volume for each oxide, which the added thickness mostly repeats.", "note": "This is one small glass. Its step scatters from glass to glass by 0.6 to 1.2 V, depending on the layer, so only the mean of many is a prediction. A state's shares are as the DFT code divides it among the atoms, and another division would give other shares.", "zero_of_the_shifts": "The blank only adds HfO₂ to HfO₂, which should shift nothing, yet its vacuum step lies 0.26 ± 0.05 V from that of the stack with no layer, for an unknown cause. So the zero of these shifts is unsure by about that much, and those from the blank were mostly more negative than the measured ones.", "threshold_shift_of_all_cells_V": {"mean": -0.51, "standard_error": 0.103, "cells": 127, "mean_from_the_stack_with_no_layer": -0.246}, "r2SCAN": {"vacuum_step_hafnia_less_silica_eV": -1.74, "slab_gap_eV": 3.674, "highest_filled_state_shares": {"O": 0.95, "Si": 0.01, "Hf": 0.01, "P": 0.01, "La": 0.02}, "lowest_empty_state_shares": {"O": 0.46, "Si": 0.0, "Hf": 0.54, "P": 0.0, "La": 0.0}, "threshold_shift_V": 0.774, "largest_force_left_eV_per_angstrom": 0.106, "dopants": {"La": {"effective_coordination_number": 4.23, "oxygen_bond_angstrom": 2.37, "share_of_its_oxygens_on_Si": 0.4, "share_of_its_oxygens_on_Hf": 0.2}, "P": {"effective_coordination_number": 3.9, "oxygen_bond_angstrom": 1.535, "share_of_its_oxygens_on_Si": 0.13, "share_of_its_oxygens_on_Hf": 0.61}}, "Si_O_Si_bridges": 44, "oxygens_on_one_Si": 8, "O_O_bonds": 0}, "HSE06_on_that_structure": {"vacuum_step_hafnia_less_silica_eV": -1.925, "slab_gap_eV": 4.675}, "structure_from_the_learned_potentials": {"cell_angstrom": [10.5, 10.5, 30.0], "elements": "O Si Si Si O O O Si O O O O O O O Si O O Si Si O O Si O O Si O O Si O Si O Si O Si O O O Si O O O O O Si Si O O O Si O O O O Si O O Si O O O O O Si O Si O Si Si Si O O O O Hf O O O Hf Hf O Hf O Hf Hf O O Hf O O O O Hf O O O O Hf Hf O O O Hf O O Hf O O O O Hf O Hf Hf O O Hf Hf Hf O O O O O O O O O Hf O O Hf Hf Hf Hf O O O O Hf O O O O O O O O O O O P O O O La P O P P O O O O P P O O O La", "tags": "00010101100101010011101101110001011110000001000010010101011110101100010112121211111222221212111212222222112122211212121121221211112122121122211111111111111111111111111111", "positions_angstrom": [[7.743, 0.365, 5.511], [9.655, 6.299, 8.129], [7.18, 1.645, 6.386], [8.892, 7.349, 10.984], [1.966, 5.513, 5.713], [2.881, 4.098, 9.633], [10.245, 7.582, 7.344], [3.306, 8.429, 9.63], [4.159, 9.549, 10.486], [6.762, 8.245, 5.316], [7.498, 1.3, 7.964], [10.242, 0.772, 11.025], [8.402, 5.485, 7.479], [5.294, 0.08, 14.555], [0.429, 5.288, 8.051], [9.628, 0.942, 12.515], [3.124, 0.401, 6.737], [3.268, 7.054, 7.475], [3.431, 10.456, 11.622], [1.906, 4.05, 10.924], [7.426, 7.994, 11.435], [9.973, 4.476, 5.759], [4.846, 6.748, 14.112], [6.114, 7.644, 14.386], [5.882, 6.712, 7.304], [0.4, 5.91, 12.495], [9.524, 8.854, 10.79], [7.252, 10.254, 10.066], [1.796, 0.036, 7.607], [5.55, 1.588, 6.186], [4.544, 6.226, 8.062], [1.412, 7.031, 13.105], [3.195, 3.532, 8.153], [9.096, 6.576, 9.602], [9.561, 3.609, 14.045], [9.37, 2.478, 12.872], [0.223, 4.679, 13.546], [1.057, 1.199, 8.502], [6.973, 10.341, 8.513], [4.412, 6.795, 5.177], [4.245, 4.676, 7.679], [9.366, 8.758, 5.325], [4.045, 2.17, 8.262], [4.517, 0.93, 12.352], [7.913, 9.271, 5.905], [8.308, 4.665, 6.082], [7.144, 5.593, 5.278], [2.264, 9.379, 8.652], [2.674, 3.816, 12.306], [2.872, 6.86, 5.897], [5.365, 10.351, 8.155], [4.432, 7.173, 9.428], [7.734, 9.245, 7.554], [2.31, 7.77, 10.745], [6.051, 6.814, 5.692], [0.808, 2.946, 10.471], [7.751, 3.126, 6.056], [8.067, 9.504, 11.22], [2.333, 0.857, 10.865], [3.997, 7.068, 12.765], [1.795, 3.647, 17.865], [1.903, 3.441, 7.142], [9.432, 6.497, 12.219], [0.908, 4.65, 6.618], [1.003, 5.393, 11.094], [2.621, 7.823, 12.345], [0.64, 10.018, 6.636], [0.274, 8.526, 6.145], [4.538, 0.976, 7.304], [0.983, 1.39, 10.156], [1.712, 7.989, 5.507], [8.244, 0.026, 12.482], [1.077, 9.883, 15.778], [2.177, 5.764, 23.002], [1.101, 2.21, 19.817], [10.15, 2.269, 22.795], [9.423, 8.845, 14.778], [2.178, 9.265, 23.005], [4.892, 1.995, 20.774], [5.198, 5.8, 20.708], [8.135, 4.255, 14.328], [9.44, 2.32, 17.03], [2.184, 9.519, 19.792], [3.643, 9.264, 24.402], [6.308, 0.521, 23.3], [7.423, 2.272, 23.003], [4.895, 5.77, 22.818], [6.308, 7.518, 23.301], [5.364, 1.689, 18.743], [4.938, 0.518, 24.775], [3.588, 7.111, 20.808], [7.754, 4.021, 24.819], [0.055, 9.056, 20.353], [9.391, 2.424, 19.617], [5.88, 3.916, 21.157], [7.42, 9.27, 23.005], [3.756, 0.553, 21.402], [3.643, 2.263, 24.402], [8.9, 2.269, 24.383], [10.192, 7.519, 24.75], [7.752, 0.522, 24.818], [10.149, 5.768, 22.795], [3.642, 5.764, 24.4], [4.895, 9.269, 22.819], [0.099, 9.003, 18.418], [1.715, 9.856, 17.727], [2.495, 7.513, 24.819], [9.304, 0.474, 15.968], [2.495, 4.014, 24.818], [4.939, 7.515, 24.776], [1.064, 0.514, 23.283], [7.621, 2.731, 16.611], [1.914, 5.819, 20.462], [1.063, 4.014, 23.28], [6.633, 0.951, 21.172], [2.495, 0.513, 24.823], [6.442, 3.827, 15.341], [8.9, 5.768, 24.383], [3.786, 3.623, 18.112], [3.686, 4.857, 19.785], [10.194, 4.016, 24.751], [9.024, 7.664, 20.347], [10.191, 0.518, 24.751], [4.939, 4.017, 24.776], [6.206, 7.623, 21.105], [4.896, 2.271, 22.819], [8.661, 10.156, 20.186], [10.276, 2.908, 15.329], [3.827, 9.191, 20.825], [1.038, 7.47, 21.194], [2.178, 2.262, 23.004], [7.488, 8.543, 19.814], [1.063, 7.515, 23.28], [8.899, 9.268, 24.383], [8.745, 1.413, 21.084], [7.422, 5.769, 23.004], [0.771, 1.217, 18.097], [3.111, 2.352, 19.646], [7.753, 7.518, 24.817], [6.308, 4.02, 23.301], [10.148, 9.268, 22.795], [1.194, 4.007, 21.023], [0.439, 0.683, 21.049], [5.221, 9.687, 19.389], [4.7, 3.346, 16.436], [5.753, 2.454, 13.956], [6.33, 10.366, 17.322], [5.028, 5.155, 14.323], [1.054, 5.878, 18.665], [3.367, 1.776, 14.418], [6.164, 5.9, 18.914], [10.236, 10.076, 15.083], [2.743, 7.984, 17.444], [5.171, 7.505, 17.212], [9.947, 4.253, 17.654], [7.118, 9.396, 15.289], [0.826, 4.88, 17.492], [0.056, 0.324, 13.724], [3.684, 7.015, 16.815], [6.456, 6.606, 17.591], [7.457, 7.74, 17.868], [3.747, 0.161, 17.578], [3.639, 5.589, 17.287], [6.787, 5.642, 16.512], [4.715, 1.31, 13.892], [5.148, 0.242, 18.163], [2.75, 9.417, 12.694], [1.207, 5.371, 16.139], [3.637, 7.114, 15.281], [2.784, 4.038, 14.501]]}, "structure_after_r2SCAN": {"cell_angstrom": [10.5, 10.5, 30.0], "elements": "O Si Si Si O O O Si O O O O O O O Si O O Si Si O O Si O O Si O O Si O Si O Si O Si O O O Si O O O O O Si Si O O O Si O O O O Si O O Si O O O O O Si O Si O Si Si Si O O O O Hf O O O Hf Hf O Hf O Hf Hf O O Hf O O O O Hf O O O O Hf Hf O O O Hf O O Hf O O O O Hf O Hf Hf O O Hf Hf Hf O O O O O O O O O Hf O O Hf Hf Hf Hf O O O O Hf O O O O O O O O O O O P O O O La P O P P O O O O P P O O O La", "tags": "00010101100101010011101101110001011110000001000010010101011110101100010112121211111222221212111212222222112122211212121121221211112122121122211111111111111111111111111111", "positions_angstrom": [[7.743, 0.365, 5.511], [9.655, 6.299, 8.129], [7.18, 1.645, 6.386], [8.838, 7.304, 10.984], [1.966, 5.513, 5.713], [2.854, 4.09, 9.625], [10.245, 7.582, 7.344], [3.282, 8.395, 9.606], [4.126, 9.506, 10.474], [6.762, 8.245, 5.316], [7.498, 1.3, 7.964], [10.188, 0.726, 10.965], [8.402, 5.485, 7.479], [5.213, -0.091, 14.54], [0.429, 5.288, 8.051], [9.581, 0.892, 12.456], [3.124, 0.401, 6.737], [3.268, 7.054, 7.475], [3.381, 10.387, 11.613], [1.862, 4.025, 10.899], [7.364, 7.957, 11.391], [9.973, 4.476, 5.759], [4.782, 6.593, 13.977], [6.055, 7.482, 14.244], [5.882, 6.712, 7.304], [0.331, 5.86, 12.467], [9.495, 8.802, 10.835], [7.252, 10.246, 10.062], [1.796, 0.036, 7.607], [5.55, 1.588, 6.186], [4.544, 6.226, 8.062], [1.327, 6.999, 13.057], [3.195, 3.532, 8.153], [9.08, 6.561, 9.596], [9.508, 3.547, 13.979], [9.336, 2.428, 12.799], [0.172, 4.619, 13.504], [1.057, 1.199, 8.502], [6.973, 10.341, 8.513], [4.412, 6.795, 5.177], [4.245, 4.676, 7.679], [9.366, 8.758, 5.325], [4.045, 2.17, 8.262], [4.488, 0.83, 12.347], [7.913, 9.271, 5.905], [8.308, 4.665, 6.082], [7.144, 5.593, 5.278], [2.264, 9.379, 8.652], [2.631, 3.776, 12.276], [2.872, 6.86, 5.897], [5.365, 10.351, 8.155], [4.427, 7.152, 9.429], [7.734, 9.245, 7.554], [2.253, 7.724, 10.682], [6.051, 6.814, 5.692], [0.776, 2.91, 10.463], [7.751, 3.126, 6.056], [8.028, 9.457, 11.209], [2.288, 0.819, 10.889], [3.913, 6.937, 12.652], [1.768, 3.564, 17.768], [1.903, 3.441, 7.142], [9.349, 6.425, 12.211], [0.908, 4.65, 6.618], [0.95, 5.359, 11.069], [2.552, 7.747, 12.282], [0.64, 10.018, 6.636], [0.274, 8.526, 6.145], [4.538, 0.976, 7.304], [0.956, 1.357, 10.15], [1.712, 7.989, 5.507], [8.192, -0.017, 12.468], [1.036, 9.79, 15.663], [2.132, 5.653, 22.887], [1.085, 2.105, 19.696], [10.106, 2.158, 22.68], [9.386, 8.761, 14.673], [2.133, 9.154, 22.89], [4.87, 1.883, 20.655], [5.162, 5.698, 20.601], [8.073, 4.178, 14.238], [9.379, 2.224, 16.945], [2.136, 9.428, 19.671], [3.599, 9.152, 24.287], [6.263, 0.41, 23.185], [7.379, 2.161, 22.888], [4.851, 5.659, 22.703], [6.263, 7.407, 23.186], [5.348, 1.555, 18.638], [4.894, 0.406, 24.66], [3.562, 7.016, 20.726], [7.709, 3.91, 24.704], [0.014, 8.949, 20.203], [9.357, 2.3, 19.506], [5.838, 3.806, 21.046], [7.376, 9.159, 22.89], [3.73, 0.451, 21.295], [3.599, 2.152, 24.287], [8.856, 2.158, 24.268], [10.148, 7.408, 24.635], [7.708, 0.41, 24.703], [10.104, 5.657, 22.68], [3.598, 5.653, 24.285], [4.851, 9.158, 22.704], [0.059, 8.915, 18.275], [1.687, 9.761, 17.592], [2.451, 7.402, 24.704], [9.262, 0.382, 15.887], [2.451, 3.903, 24.703], [4.894, 7.404, 24.66], [1.019, 0.403, 23.168], [7.578, 2.664, 16.537], [1.875, 5.711, 20.387], [1.019, 3.903, 23.165], [6.601, 0.824, 21.07], [2.45, 0.402, 24.708], [6.394, 3.724, 15.247], [8.856, 5.657, 24.268], [3.755, 3.556, 18.03], [3.625, 4.756, 19.729], [10.149, 3.904, 24.636], [8.981, 7.565, 20.214], [10.146, 0.407, 24.636], [4.894, 3.906, 24.662], [6.199, 7.496, 20.991], [4.852, 2.16, 22.704], [8.632, 10.057, 20.052], [10.221, 2.839, 15.261], [3.756, 9.09, 20.723], [1.003, 7.377, 21.083], [2.134, 2.151, 22.89], [7.445, 8.452, 19.695], [1.018, 7.404, 23.166], [8.855, 9.157, 24.268], [8.723, 1.301, 20.969], [7.378, 5.658, 22.888], [0.78, 1.122, 17.983], [3.085, 2.257, 19.544], [7.709, 7.407, 24.702], [6.263, 3.908, 23.186], [10.104, 9.157, 22.68], [1.15, 3.892, 20.927], [0.403, 0.581, 20.933], [5.168, 9.565, 19.297], [4.658, 3.267, 16.363], [5.752, 2.269, 13.959], [6.32, 10.216, 17.246], [4.958, 5.001, 14.201], [1.017, 5.785, 18.596], [3.337, 1.656, 14.408], [6.065, 5.766, 18.774], [10.186, 9.995, 14.99], [2.702, 7.9, 17.294], [5.137, 7.405, 17.071], [9.913, 4.147, 17.603], [7.071, 9.201, 15.19], [0.778, 4.793, 17.421], [0.018, 0.267, 13.651], [3.644, 6.917, 16.694], [6.404, 6.49, 17.474], [7.414, 7.608, 17.764], [3.729, 0.04, 17.468], [3.596, 5.508, 17.22], [6.746, 5.54, 16.39], [4.677, 1.163, 13.89], [5.124, 0.112, 18.062], [2.708, 9.329, 12.668], [1.143, 5.303, 16.073], [3.584, 6.958, 15.162], [2.681, 3.897, 14.469]]}, "run_times": ["melt and quench of 2 cells with the learned potential PET-MAD, 64 runs (170 atoms): 2,454 to 5,757 s each on 4 vCPUs (AMD EPYC, Intel Xeon).", "r²SCAN relaxation, 128 runs (170 atoms): 108 to 1,222 s each on 16 vCPUs (AMD EPYC, Intel Xeon).", "HSE06 single point, 4 runs (170 atoms): 408 to 921 s each on 16 vCPUs (AMD EPYC, Intel Xeon)."]}